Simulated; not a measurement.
{"formula": "Ba6BiTe2I3", "space_group": "C2/m", "property": "electric field gradients and quadrupole couplings", "method": {"name": "r²SCAN+rVV10", "program": "dft", "known_error": "In our tests on 74 crystals, 83 quadrupole couplings of various elements lay typically 10% from the measured ones, and within 25% four times in five, though small ones can be far off."}, "notes": ["The gradients are for atoms at rest. Vzz is the tensor's principal value of largest size. A coupling is the size of eQVzz/h, for the isotope's tabulated quadrupole moment Q (Stone, IAEA, INDC(NDS)-0833, 2021, and for Bi arXiv:2503.19488). A site's number counts its element's sites in the structure's order. The gradients are calculated with harder PAW data than usual, which can change the gradients at elements other than Bi by about a tenth.", "Spin–orbit coupling is left out, which can move the gradients at and beside Bi, Te and I. In our tests it moved some heavy elements' by next to nothing, and Bi's in Bi₂Se₃ by over half.", "At Ba1, Ba2, Te, I1 and I2, a coarser mesh of k-points may change the gradient by up to a quarter, or by 0.04 × 10²¹ V/m² where it is small."], "values": {"sites": {"Ba1": {"Vzz_1e21_V_per_m2": -2.57, "asymmetry": 0.72, "isotope": "137Ba", "quadrupole_coupling_size_MHz": 14.7, "highest_NQR_line_MHz": 7.95}, "Ba2": {"Vzz_1e21_V_per_m2": -2.65, "asymmetry": 0.73, "isotope": "137Ba", "quadrupole_coupling_size_MHz": 15.1, "highest_NQR_line_MHz": 8.21}, "Bi": {"Vzz_1e21_V_per_m2": 7.52, "asymmetry": 0.05, "Vzz_axis": "at 58° to its shortest bond (to Ba)", "isotope": "209Bi", "quadrupole_coupling_size_MHz": 76.7, "highest_NQR_line_MHz": 12.8}, "Te": {"Vzz_1e21_V_per_m2": 3.52, "asymmetry": 0.0}, "I1": {"Vzz_1e21_V_per_m2": -3.78, "asymmetry": 0.36, "isotope": "127I", "quadrupole_coupling_size_MHz": 63.0, "highest_NQR_line_MHz": 18.4}, "I2": {"Vzz_1e21_V_per_m2": -3.58, "asymmetry": 0.23, "isotope": "127I", "quadrupole_coupling_size_MHz": 59.5, "highest_NQR_line_MHz": 17.7}}}, "structure": {"cell": {"a": 8.648, "b": 14.976, "c": 8.533, "beta": 109.78}, "sites": [["Ba", "4i", 0.254, 0, 0.7668], ["Ba", "8j", 0.2432, 0.1659, 0.2321], ["Bi", "2a", 0, 0, 0], ["Te", "4g", 0, 0.3334, 0], ["I", "2d", 0, 0.5, 0.5], ["I", "4h", 0, 0.1674, 0.5]], "relaxed_in": "r²SCAN+rVV10", "starting_structure": "a calculated one from the Alexandria database"}, "ground_state": {"method": "r²SCAN+rVV10", "program": "dft", "energy_above_hull_meV_per_atom": 0, "magnetic_order": "none"}, "notes_on_the_results": {"notes": ["By Löwdin's projections, Bi's p orbital along the axis of Vzz holds 1.32 electrons, and the two across it 1.31 each on average. These counts move charge from anions to cations, so they compare only between sites with like neighbours, and to about 0.03 electron. In our tests an imbalance of under 0.2 electron followed the gradient poorly."]}, "run_times": {"this_property": ["r²SCAN+rVV10 single point with electric field gradients, 2 runs (12 atoms, 800 eV cutoff): 1.7 min (192 k-points) and 2.5 min (448 k-points) on 16 vCPUs (Intel Xeon).", "r²SCAN+rVV10 single point (12 atoms, 192 k-points): 39 s on 16 vCPUs (Intel Xeon).", "Together these used 78 vCPU-minutes."]}}